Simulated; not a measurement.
{"film": "CuAl2", "face": "θ-CuAl₂(001)", "precursor": "[CuI]3", "co_reactants": ["Al(N(CH3)2)3", "H2"], "about": "A calculated cycle of thermal atomic layer deposition (ALD), in growth on one face of the film itself, so it says nothing of nucleation on another material. Its values are calculated, and use a measurement only where they say so. The precursor and the process may never have been tried, and volatility wasn't calculated. * marks an adsorbed species, (g) a gas and (s) a solid. Formulas show which atoms are joined, and no multiple bonds.", "caveat": "In rev-vdW-DF2's tests of this slab with Cl, CO and an adatom, a finer k-mesh than the energies' moved an energy of adsorption by up to 0.07 eV (5.8%), a wider cell (where the site was the same) by 0.02 eV (1.8%), and more held layers by 0.10 eV (8.0%), where the percentages are of those energies' mean size. The film is taken to be this form of the crystal, though it may grow in another, or be amorphous.", "series": ["Thermal ALD on θ-CuAl₂(001) with Al(N(CH3)2)3 and then H2, in which the metal's precursor changes", "Thermal ALD on θ-CuAl₂(001) from [CuI]3, in which the co-reactant changes", "Thermal ALD from [CuI]3 and Al(N(CH3)2)3 and then H2, in which the film or its face changes"], "conditions": "[CuI]3 at 10 Pa for 2 s, then Al(N(CH3)2)3 at 100 Pa for 10 s, then H2 at 100 Pa for 10 s, each followed by 5 s in vacuum. Single CuI units are in equilibrium with larger molecules, which are taken to land as such units with no barrier. Single Al(N(CH3)2)3 units are in equilibrium with larger molecules, which are taken to land as such units with no barrier.", "method": {"slab": "The slab was cut from the crystal at rev-vdW-DF2's lattice (a = 6.044, c = 4.870 Å), and is 7.1 Å thick, with its lowest 55% of atoms held and Al outermost. In rev-vdW-DF2 it had the lowest surface energy of 29 endings of 9 low-index faces that aren't polar, each in its smallest cell, at chemical potentials midway between those of the film's equilibria with its two neighbouring solids.", "dft": "Plane-wave PAW DFT in our DFT code. Each adsorbed fragment and each step was calculated alone on a slab about 11 to 14 Å wide. Learned potentials proposed poses and paths, and rev-vdW-DF2 gave the structures and the adsorbates' harmonic vibrations. r²SCAN+rVV10, optB88-vdW and RPBE are single points on those. optB88-vdW is close kin to rev-vdW-DF2, so their agreement shows little. RPBE has no dispersion, and can leave a molecule unbound on those structures, which acts as a false barrier to its landing, so its kinetics means little for bulky precursors.", "network": "The steps were listed by rule: the loss of each ligand, the scissions of small fragments, chosen transfers of H and of ligands, and the ways to volatile products. A step outside that list may be faster. A metal complex or silane that any of our cycles doses is taken only in the pose in which it lands, even where a step makes it on the face. Some have a form that is lower by 0.2 to about 2 eV, so such a step can be far too slow. A larger ligand breaks down only by the one or two routes that a rough search with the learned potential PET-MAD found easiest, and takes H in one order. That choice matters: for one Ru precursor, adding other cycles' carbon fragments cut the growth 7 to 600 times, and the precursor's own deposition thousands of times. The co-reactant by itself runs on all this cycle's steps, which depend on the precursor's ligands, so its own deposit, and whether growth counts as self-limited, can differ greatly between cycles on one face.", "rates": "Harmonic transition-state theory, on the adsorbates' own modes less a saddle's lowest, with those under 50 cm⁻¹ raised to that, and ideal gases with their full entropy. There's no tunnelling, and equivalent paths count once. Diffusion and a molecule's landing in its adsorbed state are assumed to have no barrier. An atom joins or leaves a solid, with no barrier, as a bare adatom. On a flat face a lone one usually lies well above the solid, so the last ligand may leave more easily at a real step or island. A metal atom can also do so with one of the face's O, as at a kink, and in a further run with one halogen. Either can give etching, which may or may not be real. Where DFT's layers of a compound film's own elements, or of Al or Zn, gather into islands, atoms also pass straight between those and the solids, which can speed etching as well as growth, though a step's values are a lone adatom's. Other atoms first have to leave theirs.", "simulation": "Our own mean-field rate equations, with 15 sites a nm² and nothing fitted to measurements, ran from the clean face for up to 100 cycles. Residues can go on building up for thousands, so even a growth that isn't marked as still changing may later fall, or stop. By-products never return, one with a metal, Si or B but no C or H leaves no faster than its vapour pressure in that functional allows (where it isn't also a reactant, and the calculated solids and 100 Pa of O2 can make it up; RPBE's is often many powers of ten above the others', and can give false etching), and the face keeps its structure. In a cycle, residues stay on top and block the face, and a solid that their chemical potentials favour is only noted. The precursor was also run by itself, on the steps that all its cycles on this face share, and once more with its metal's carbides, nitrides, oxides and phosphides free to grow and one atomic layer of the film within reach. Any carbon of its own can also become graphite, with no barrier, in a third such run, and in no other. In those three its own O, and its N except on a nitride, are crowded as its other fragments are. No other solid has a surface of its own, so the model can miss the growth of an oxide that ends a real window. The cycles ended sooner only where they repeated exactly, or were very slow to integrate. Any others are marked as still changing if their deposit varied by over 5% plus 0.005 atoms a nm² in the last 30, unless they swing. A swing's mean can depend on the time steps. The metal and each calculated compound of the film's two elements can grow, with no barrier to nucleation or to mixing, though a bare metal atom reaches a compound only through its pure solid, and one atomic layer of the earlier film can react in each cycle, or in the whole of a reactant's run by itself. Many windows rest on that depth. Bare foreign adatoms that are under 1e-20 a site name no solid, unless the face also holds islands of them, or bare carbon chains.", "crowding": "A fragment's binding weakens as in DFT's layers of it, or of one with the same two or more atoms other than H, and steeply beyond the densest, which a small cell can make too sharp for a large ligand. Any other, and NH3, is raised by the layer's spreading pressure times its van der Waals footprint, and if it's volatile by at most its binding. Any attraction in DFT's layers is left out, unless single atoms gather into islands. A gas with a calculated vapour pressure counts as volatile above 1e-4 Pa, a sharp switch that can itself start or stop the growth. Only this cycle's own layers lend their curves, so another cycle on this face may crowd the same fragment differently. A molecule that may lie on top of the layer takes almost no room, so one that evaporates slowly can pile up past a layer. A metal complex's saddle is raised as its reactants are, and any other by the mean of its two sides. There are no hydrogen bonds between unlike species, so NH3 and H2O are hindered too much. In 5678 of our rev-vdW-DF2 calculations of a fragment or a saddle in a layer of another, made after this rule was chosen, the mean rise was 0.52 eV, and 0.80 eV by this rule, whose mean error was 0.50 eV (77% of the rises' mean size). 40% of those layers were of O, CO, Cl or F, and 75% on pure metals. A full layer can jam, since a step's products need their whole size in it, which can give a false lack of growth. Growth can be very sensitive to those sizes: making one residue 7% smaller cut one cycle's a hundredfold, and giving fragments that differ only in H their own sizes, in place of one, moved some onsets by over 200 K, in several functionals alike. The model also assumes that H crowds only H, that bare metal atoms crowd only each other, that a co-reactant's own O, N, halogen, Si, B, Al or Zn species crowd only each other (but for O beside a halide or oxide precursor), and that all the rest crowd each other. In DFT's layers those groups do crowd each other. The assumption stands in for a real layer's defects and for reactions on top of it, so the groups' amounts can add up to more than a real face holds. One further run has a single group. Where a layer was calculated in two cells, and its lone fragment binds more strongly in the wider one than in the narrower, that gain is left out, as is any smaller repulsion."}, "checks_against_measurements": ["This model missed our pass mark against published processes (70% of each outcome right, and temperatures within 50 K, better than guessing their median and 75% in order). So did an earlier version, whose cases guided its changes. It ran at its own doses, on flat faces, and is fitted to no case, but wasn't built blind to any. Growth counted, self-limited or not, at any temperature that the paper tried, unless one foreign solid stayed favoured. The figures are rev-vdW-DF2's. Its new cases are too few for a pass. Of 6 processes that grew the metal, it grew it in 3, but all of those are just old cases with one more dose. In 6 that grew an oxide or a nitride, it grew no metal, but nothing else either. For 7 precursors, its temperatures of decomposition were a mean 219 K from the published ones (42% of the absolute temperature; +162 K with its sign), or 120 K (23%; +40 K) if their carbon can become graphite, against 85 K for guessing their median. Many of the published ones are only upper bounds, and one is disputed. On the old cases, which are no test of the changes, it grew the metal in 19 of the 24 that did (RPBE in 4, and rev-vdW-DF2 in 2 if every adsorbate crowds every other), and wrongly in 3 of the 11 that didn't. It was off by 78 K (16%; +58 K) in 18 lowest reported temperatures of growth, against 47 K for guessing, and by 267 K (50%; +255 K) in 8 of decomposition, or 126 K (24%; +37 K) with graphite, against 86 K. Temperatures outside 50 to 650 °C count as those ends, and without graphite 9 of the 15 precursors didn't decompose below 650 °C. Most of the processes that grew the metal burn the ligands of Ru, Rh or Ir, and none confirms the model's growth from a chloride, or of a silicide or an aluminide.", "Against the tabulated enthalpies of 26 whole reactions of 12 precursors (halides, carbonyls and RuO₄), for each molecule of precursor, the mean absolute error was 1.57 eV (47% of the mean size) in rev-vdW-DF2, 1.59 (47%) in r²SCAN+rVV10, 1.94 (57%) in optB88-vdW and 1.76 (52%) in RPBE. Every one was too far uphill in every method, so the methods' spread doesn't show this error. VASP repeated three of them in all but RPBE, and was a further 0.05 to 0.36 eV uphill (2% to 13% of the error). In rev-vdW-DF2, 93 differences between them of over 0.3 eV (5.1 on average) were 15% off, and 95% had the right sign. So rev-vdW-DF2 missed our pass mark (0.5 eV and 15%). For 3 that burn two precursors' ligands, the mean absolute error was 5.53 eV (8.9% of the mean size) in rev-vdW-DF2, 4.46 (7.1%) in r²SCAN+rVV10, 5.67 (9.1%) in optB88-vdW and 4.88 (7.8%) in RPBE. So rev-vdW-DF2 missed our pass mark (the same).", "Against 15 barriers of small molecules on Ru, Rh, Ir and NiAl, derived from measurements (three are those of functionals that match molecular beams, one of them RPBE), the mean absolute error was 0.41 eV (46% of the mean size) in rev-vdW-DF2, 0.50 (55%) in r²SCAN+rVV10, 0.35 (39%) in optB88-vdW and 0.16 (18%) in RPBE. On average rev-vdW-DF2 put the 7 from the gas 0.56 eV (77%) too low, the 5 splittings on the surface 0.29 eV (31%) too low and the 3 recombinations 0.28 eV (22%) too high. In rev-vdW-DF2, 29 differences between them of over 0.2 eV (0.87 on average) were 58% off, and 86% had the right sign. So rev-vdW-DF2 missed our pass mark (0.2 eV and 25%, with differences under 50% off and 85% right in sign). RPBE met it. Trends between faces are barely tested. No measured case had a halogen, a precursor or a large ligand, or was on Mo or a silicide.", "Against 9 binding energies of H, O and small molecules on Ru, Rh and Ir, derived from measurements, the mean absolute error was 0.33 eV (29% of the mean size) in rev-vdW-DF2, 0.49 (43%) in r²SCAN+rVV10, 0.33 (29%) in optB88-vdW and 0.29 (25%) in RPBE. In rev-vdW-DF2, all of them were too strong. RPBE's error is mostly that of NH₃ and two alkanes, which it binds too weakly or not at all. In rev-vdW-DF2, 7 differences between them of over 0.2 eV (0.61 on average) were 25% off, and 100% had the right sign. So rev-vdW-DF2 missed our pass mark (0.2 eV and 25%, with differences under 50% off and 85% right in sign). Trends between faces are barely tested. No measured case had a halogen, a precursor or a large ligand, or was on Mo or a compound."], "this_network": {"fragments": 65, "steps": {"with a saddle": 102, "with no saddle on their lowest proposed path": 1, "with an estimated top": 2, "dropped, since a fragment of theirs falls apart by itself": 1, "left out for want of a value": 1}, "layers": 15, "left_out": ["AlI* + H* → Al* + HI*"]}, "how_steps_are_given": "Each functional's list is the reaction energy and the barrier (electronic, in eV), and log10 of the rate constant per second at 200, 300 and 400 °C. All are for the bare face, and count from reactants that lie apart, so crowding changes them. A rate is the constant times each reactant's coverage, and a landing's is for one site at its dose's pressure. The bonds and the prefactor are rev-vdW-DF2's, and the prefactor goes with the electronic barrier at 300 °C. The lists of fastest steps rank only scissions, chosen transfers and desorption, and not additions or most other reverse steps, which may be faster.", "cycle": {"simulation": "rev-vdW-DF2's at 125 °C", "outcome": "self-limited growth, off the film's composition, with solid C favoured", "its last cycle's balance for each Cu atom, to two figures, without traces but with side reactions, which an endless supply of gas can make huge": "0.45 [Al(N(CH3)2)3]2(g) + 0.33 [CuI]3(g) → 0.015 Cu3Al(s) + 0.95 Cu(s) + 0.8 Al(N(CH3)2)2I(g) + 0.047 Al(N(CH3)2)I2(g) + 0.99 CH3NCH2(g) + 0.47 H2(g)", "doubt": "For its gases to leave at 125 °C, the model's crowding has to weaken their binding: Al(N(CH3)2)2I's by at least 1.1 eV. On a real face they may stay, or react in another way.", "route": "One closed route along that cycle's net flows, for one unit of Cu. Others run beside it, so its net reaction needn't be the balance. On balance this route takes up no H2.", "net": {"reaction": "1/2 [Al(N(CH3)2)3]2(g) + 1/3 [CuI]3(g) → Cu(s) + Al(N(CH3)2)2I(g) + CH3NCH2(g) + 1/2 H2(g)", "electronic energy, and free energy at 200, 300 and 400 °C with each gas at 1 bar, in eV": {"rev-vdW-DF2": [1.49, -0.04, -0.31, -0.59], "r²SCAN+rVV10": [1.58, 0.06, -0.22, -0.49], "optB88-vdW": [1.6, 0.07, -0.2, -0.48], "RPBE": [0.95, -0.58, -0.85, -1.13]}, "agreement": "The functionals agree on the sign at 300 °C, where they differ by up to 0.65 eV, or 165% of its mean size.", "by_other_methods": {"about": "Enthalpy at 298 K, partly from measurement. The gases and the solid's free atoms are in each method, in Gaussians, with rev-vdW-DF2's vibrations. The atoms condense by their elements' measured enthalpies of sublimation (CRC Handbook, 2000), and a compound forms from its elements in rev-vdW-DF2. It has no spin–orbit coupling, whose lowering of a heavy atom would put deposition further downhill. No rate or simulation uses it. Against the tabulated enthalpies of 12 reductions of gaseous halides and oxides by H₂, the mean absolute error was 0.46 eV (20% of the mean size) in ωB97M-V, 0.55 (23%) in ωB97M(2) and 0.35 (15%) in CCSD(T). So ωB97M-V missed our pass mark (0.5 eV and 15%). On the 26 reactions by which the slabs' methods were checked, the mean absolute error was 0.72 eV (21% of the mean size) in ωB97M-V, 0.85 (25%) in ωB97M(2) and 0.32 (9.4%) in CCSD(T). On the 3 that burn ligands, the mean absolute error was 1.68 eV (2.7% of the mean size) in ωB97M-V, 1.68 (2.7%) in ωB97M(2) and 0.32 (2.1%) in CCSD(T) (on the 1 that gave a value). No scored case had Rh or Ir.", "enthalpy_at_25_°C_eV": {"ωB97M-V": 1.72, "ωB97M(2)": 1.87}}}, "doses": [{"dose": "[CuI]3", "sum": "1/3 [CuI]3(g) → Cu(s) + I*", "steps": [{"step": "[CuI]3(g) → 3 CuI*", "times": "1/3", "rev-vdW-DF2": [-4.29, 0.0, 3.5, 3.5, 3.5], "r²SCAN+rVV10": [-4.46, 0.0, 3.5, 3.5, 3.4], "optB88-vdW": [-4.29, 0.0, 3.5, 3.5, 3.4], "RPBE": [-3.03, 0.0, 3.5, 3.5, 3.5]}, {"step": "CuI* → Cu* + I*", "rev-vdW-DF2": [0.22, 0.31, 8.7, 9.3, 9.7], "r²SCAN+rVV10": [0.01, 0.12, 10.7, 11.0, 11.1], "optB88-vdW": [0.21, 0.28, 9.0, 9.5, 9.9], "RPBE": [0.34, 0.42, 7.5, 8.3, 8.9], "bonds_at_the_saddle": "Cu–I 3.01 Å", "log10_prefactor": 12.0}, {"step": "Cu* → Cu(s)", "reaction_energy_eV": {"rev-vdW-DF2": -0.4, "r²SCAN+rVV10": -0.4, "optB88-vdW": -0.36, "RPBE": -0.32}}]}, {"dose": "Al(N(CH3)2)3", "sum": "1/2 [Al(N(CH3)2)3]2(g) + I* → Al(N(CH3)2)2I(g) + CH3NCH2(g) + 1/2 H2(g)", "steps": [{"step": "[Al(N(CH3)2)3]2(g) → 2 Al(N(CH3)2)3*", "times": "1/2", "rev-vdW-DF2": [-3.48, 0.0, 4.7, 4.6, 4.3], "r²SCAN+rVV10": [-3.73, 0.0, 4.7, 4.6, 4.5], "optB88-vdW": [-3.56, 0.0, 4.7, 4.6, 4.5], "RPBE": [-1.29, 0.0, -0.3, -1.7, -2.7]}, {"step": "Al(N(CH3)2)3* + I* → Al(N(CH3)2)3I*", "rev-vdW-DF2": [-0.12, 0.7, 4.1, 5.4, 6.3], "r²SCAN+rVV10": [-0.03, 0.9, 2.0, 3.7, 4.9], "optB88-vdW": [-0.16, 0.67, 4.4, 5.7, 6.6], "RPBE": [0.22, 0.77, 3.3, 4.7, 5.8], "bonds_at_the_saddle": "Al–I 2.83 Å", "log10_prefactor": 11.5}, {"step": "Al(N(CH3)2)3I* → Al(N(CH3)2)2I* + N(CH3)2*", "note": "Its top is the highest of several saddles.", "rev-vdW-DF2": [-0.16, 0.65, 5.8, 7.0, 7.8], "r²SCAN+rVV10": [-0.35, 0.75, 4.8, 6.2, 7.1], "optB88-vdW": [-0.11, 0.62, 6.1, 7.3, 8.0], "RPBE": [-0.4, 0.52, 7.2, 8.2, 8.8], "bonds_at_the_saddle": "Al–N 2.00 Å", "log10_prefactor": 12.8}, {"step": "Al(N(CH3)2)2I* → Al(N(CH3)2)2I(g)", "rev-vdW-DF2": [2.85, 2.85, -9.1, -4.0, -0.5], "r²SCAN+rVV10": [3.1, 3.1, -11.8, -6.2, -2.3], "optB88-vdW": [2.95, 2.95, -10.2, -4.9, -1.2], "RPBE": [1.33, 1.33, 7.1, 9.4, 10.9], "log10_prefactor": 21.0}, {"step": "N(CH3)2* → CH3NCH2* + H*", "rev-vdW-DF2": [-0.22, 0.96, 4.2, 5.8, 6.9], "r²SCAN+rVV10": [-0.14, 1.19, 1.7, 3.7, 5.1], "optB88-vdW": [-0.31, 0.91, 4.7, 6.2, 7.3], "RPBE": [-0.16, 0.89, 5.0, 6.4, 7.4], "bonds_at_the_saddle": "C–H 1.99 Å", "log10_prefactor": 14.2}, {"step": "CH3NCH2* → CH3NCH2(g)", "rev-vdW-DF2": [2.39, 2.39, -6.7, -2.4, 0.6], "r²SCAN+rVV10": [2.67, 2.67, -9.7, -4.9, -1.5], "optB88-vdW": [2.46, 2.46, -7.4, -3.0, 0.1], "RPBE": [1.57, 1.57, 2.1, 4.8, 6.7], "log10_prefactor": 18.6}, {"step": "2 H* → H2*", "times": "1/2", "rev-vdW-DF2": [0.13, 0.76, 5.3, 6.6, 7.6], "r²SCAN+rVV10": [0.1, 0.66, 6.5, 7.6, 8.4], "optB88-vdW": [0.22, 0.9, 3.9, 5.5, 6.6], "RPBE": [0.07, 0.81, 4.8, 6.2, 7.2], "bonds_at_the_saddle": "H–H 1.10 Å", "log10_prefactor": 13.3}, {"step": "H2* → H2(g)", "times": "1/2", "rev-vdW-DF2": [0.05, 0.05, 11.3, 11.2, 11.2], "r²SCAN+rVV10": [0.05, 0.05, 11.3, 11.3, 11.2], "optB88-vdW": [0.06, 0.06, 11.2, 11.1, 11.1], "RPBE": [-0.01, 0.0, 12.0, 11.8, 11.6], "log10_prefactor": 11.7}]}]}, "competing_reactions": {"fastest_steps_of_each_reactant_and_ligand": {"CuI*": [{"step": "CuI* → Cu* + I*", "values": "as above"}, {"step": "CuI* + Al* → AlI* + Cu*", "note": "Its top is the highest of several saddles.", "rev-vdW-DF2": [0.44, 0.44, 8.2, 9.1, 9.7], "r²SCAN+rVV10": [0.37, 0.37, 9.0, 9.7, 10.1], "optB88-vdW": [0.41, 0.41, 8.5, 9.4, 10.0], "RPBE": [0.55, 0.55, 7.1, 8.2, 8.9], "bonds_at_the_saddle": "Cu–I 2.50 Å, I–Al 3.18 Å", "log10_prefactor": 13.0}, {"step": "Al(N(CH3)2)2* + CuI* → Al(N(CH3)2)2I* + Cu*", "rev-vdW-DF2": [-0.11, 6.3, 7.3, 8.0], "r²SCAN+rVV10": [-0.43, 0.52, 6.2, 7.2, 7.9], "optB88-vdW": [-0.12, 0.52, 6.3, 7.3, 7.9], "RPBE": [0.12, 0.68, 4.6, 5.8, 6.7], "bonds_at_the_saddle": "Cu–I 3.01 Å, Al–I 2.76 Å", "log10_prefactor": 11.8}, {"step": "CuI* → CuI(g)", "rev-vdW-DF2": [3.19, 3.19, -17.3, -11.5, -7.5], "r²SCAN+rVV10": [3.51, 3.51, -20.7, -14.3, -9.9], "optB88-vdW": [3.18, 3.18, -17.2, -11.5, -7.5], "RPBE": [2.55, 2.55, -10.5, -5.9, -2.7], "log10_prefactor": 16.5}], "Al(N(CH3)2)3*": [{"step": "Al(N(CH3)2)3* → Al(N(CH3)2)2* + N(CH3)2*", "rev-vdW-DF2": [0.05, 0.87, 4.4, 6.0, 7.1], "r²SCAN+rVV10": [0.07, 1.09, 2.0, 4.0, 5.4], "optB88-vdW": [0.06, 0.84, 4.7, 6.2, 7.3], "RPBE": [0.04, 0.59, 7.3, 8.4, 9.1], "bonds_at_the_saddle": "Al–N 3.19 Å", "log10_prefactor": 13.6}, {"step": "Al(N(CH3)2)3* + CuI* → Al(N(CH3)2)3I* + Cu*", "note": "Its top is the highest of several saddles.", "rev-vdW-DF2": [0.1, -2.1, 0.3, 2.0], "r²SCAN+rVV10": [-0.02, 1.52, -4.5, -1.7, 0.3], "optB88-vdW": [0.05, 1.24, -1.4, 0.8, 2.4], "RPBE": [0.56, 1.43, -3.5, -0.9, 1.0], "bonds_at_the_saddle": "Cu–I 2.52 Å, Al–I 3.38 Å", "log10_prefactor": 11.7}, {"step": "Al(N(CH3)2)3* → Al(N(CH3)2)3(g)", "rev-vdW-DF2": [2.69, 2.69, -8.6, -3.8, -0.4], "r²SCAN+rVV10": [2.92, 2.92, -11.1, -5.8, -2.2], "optB88-vdW": [2.8, 2.8, -9.8, -4.7, -1.2], "RPBE": [1.07, 1.07, 8.6, 10.4, 11.7], "log10_prefactor": 19.8}], "H2*": [{"step": "H2* → H2(g)", "values": "as above"}, {"step": "H2* → 2 H*", "rev-vdW-DF2": [-0.13, 0.63, 3.9, 4.9, 5.5], "r²SCAN+rVV10": [-0.1, 0.56, 4.7, 5.5, 6.0], "optB88-vdW": [-0.22, 0.68, 3.5, 4.5, 5.2], "RPBE": [-0.07, 0.73, 2.8, 4.0, 4.7], "bonds_at_the_saddle": "H–H 1.10 Å", "log10_prefactor": 10.4}, {"step": "H2* + I* → HI* + H*", "note": "Its top isn't a converged saddle, but is held where a learned potential's was.", "rev-vdW-DF2": [1.34, 1.36, -3.6, -1.2, 0.5], "r²SCAN+rVV10": [1.55, 1.56, -5.8, -3.0, -1.1], "optB88-vdW": [1.31, 1.32, -3.2, -0.9, 0.7], "RPBE": [1.31, 1.31, -3.1, -0.7, 0.9], "log10_prefactor": 10.7}], "N(CH3)2*": [{"step": "N(CH3)2* → CH3NCH2* + H*", "values": "as above"}]}, "the_precursor_alone": {"about": "One dose and purge of the precursor on the clean face at 400 °C, in rev-vdW-DF2's simulation.", "gases_given_off_less_taken_up_per_nm2": {"I2(g)": 3800, "[CuI]3(g)": -2600, "AlI3(g)": 10, "I(g)": 2.8, "[CuI]2(g)": -0.62, "CuI(g)": -0.5}, "left_on_each_nm2": {"Cu*": 7.0, "I*": 6.0}, "doubt": "For its gases to leave at 400 °C, the model's crowding has to weaken their binding: I2's by at least 1.2 eV. On a real face they may stay, or react in another way.", "one_of_its_routes": "[CuI]3(g) → 3 Cu(s) + 3/2 I2(g)", "steps": [{"step": "[CuI]3(g) → 3 CuI*", "values": "as above"}, {"step": "CuI* → Cu* + I*", "times": "3", "values": "as above"}, {"step": "2 I* → I2(g)", "times": "3/2", "note": "No minimum was found for I2*, whose pieces stand for it.", "rev-vdW-DF2": [3.45, 3.45, -20.8, -14.6, -10.2], "r²SCAN+rVV10": [3.87, 3.87, -25.3, -18.3, -13.3], "optB88-vdW": [3.46, 3.46, -20.9, -14.6, -10.3], "RPBE": [2.77, 2.77, -13.6, -8.6, -5.1], "log10_prefactor": 15.8}, {"step": "Cu* → Cu(s)", "times": "3", "values": "as above"}]}, "by_thermodynamics": {"about": "Each reactant's most favourable overall reaction by itself or with the film, whatever its rate, among the calculated solids and this network's gases, by rev-vdW-DF2's free energy at 300 °C.", "[CuI]3": {"reaction": "4 CuAl2(s) + [CuI]3(g) → AlI3(s) + 7 CuAl(s)", "electronic energy, and free energy at 200, 300 and 400 °C with each gas at 1 bar, in eV": {"rev-vdW-DF2": [-4.59, -3.45, -3.22, -3.0], "r²SCAN+rVV10": [-5.38, -4.24, -4.02, -3.8], "optB88-vdW": [-4.88, -3.74, -3.52, -3.29], "RPBE": [-2.66, -1.52, -1.29, -1.07]}, "agreement": "The functionals agree on the sign at 300 °C, where they differ by up to 2.73 eV, or 91% of its mean size."}, "Al(N(CH3)2)3": {"reaction": "20 CuAl2(s) + [Al(N(CH3)2)3]2(g) → 4 Al4C3(s) + 20 CuAl(s) + 6 AlN(s) + 18 H2(g)", "electronic energy, and free energy at 200, 300 and 400 °C with each gas at 1 bar, in eV": {"rev-vdW-DF2": [-13.67, -25.61, -27.24, -28.9], "r²SCAN+rVV10": [-15.95, -27.9, -29.53, -31.19], "optB88-vdW": [-16.88, -28.82, -30.45, -32.11], "RPBE": [-7.73, -19.67, -21.3, -22.96]}, "agreement": "The functionals agree on the sign at 300 °C, where they differ by up to 9.15 eV, or 34% of its mean size."}, "H2": "none"}, "decomposition_in_the_gas": {"method": "Single points in Gaussian bases in our DFT code, on PBE0-D3(BJ) structures, for the single steps that a search with the learned potential OrbMol-v2 found likeliest. Saddles have transition-state theory's rates, and bonds that break without one a ceiling, from rejoining at every collision. The rates are for 10 Pa of the vapour in 100 Pa of N2, and are forward ones alone, so less is lost where the products rejoin. Surfaces, chains and routes of several steps aren't counted, and can be far faster. Against 5 measured rates of silanes' and aluminium alkyls' eliminations at high pressure, the rates were off by a mean factor of 18.1 in ωB97M-V, 19.8 in PBE0-D3(BJ) and 86.0 in r²SCAN-D4. As free-energy barriers, in ωB97M-V, 8 differences between them of over 0.2 eV (0.68 on average) were 29% off, and 100% had the right sign. So ωB97M-V missed our pass mark (tenfold, with differences under 50% off and 85% right in sign). No transition metal's rate was checked, nor the slowing at low pressure. These rates aren't in the simulation.", "[CuI]3": {"fastest_at_400_°C": "CuI → Cu + I", "doubts": ["These are the rates of the route through single CuI alone, and neither the vapour's rate nor a ceiling on it: at 300 °C it's mostly oligomers, which may decompose far faster by themselves."], "log10 of the calculated channels' forward rate per second at 200, 300 and 400 °C": {"ωB97M-V": [-33.1, -24.8, -18.9], "PBE0-D3(BJ)": [-33.4, -25.0, -19.1], "r²SCAN-D4": [-36.4, -27.5, -21.3], "ωB97M(2)": [-36.5, -27.6, -21.3]}, "notes_on_the_results": {"doubts": ["The splitting of Cu2I2 or Cu3I3 or Cu4I4 isn't counted as decomposition. In ωB97M-V, under 0.1% of the formula units in 10 Pa are single CuI at 100 °C, and under 0.1% at 400 °C. The total lacks their reactions with each other, and the oligomers' own channels."]}}, "Al(N(CH3)2)3": {"fastest_at_400_°C": "Al(N(CH3)2)3 → AlH(N(CH3)2)2 + CH3NCH2", "doubts": ["These are the rates of the route through single Al(N(CH3)2)3 alone, and neither the vapour's rate nor a ceiling on it: at 300 °C it's mostly oligomers, which may decompose far faster by themselves.", "Some of these results are doubtful; see the notes after them."], "log10 of the calculated channels' forward rate per second at 200, 300 and 400 °C": {"ωB97M-V": [-10.5, -5.0, -1.2], "PBE0-D3(BJ)": [-9.6, -4.3, -0.5], "r²SCAN-D4": [-8.3, -3.2, 0.4], "ωB97M(2)": [-10.5, -5.0, -1.2], "CCSD(T)": [-10.8, -5.3, -1.4]}, "notes_on_the_results": {"doubts": ["The splitting of Al2(N(CH3)2)6 isn't counted as decomposition. In ωB97M-V, under 0.1% of the formula units in 10 Pa are single Al(N(CH3)2)3 at 100 °C, and 16.8% at 400 °C. The total lacks their reactions with each other, and the oligomers' own channels."]}}, "H2": {"fastest_at_400_°C": "H2 → 2 H", "log10 of a ceiling on the calculated channels' forward rate per second at 200, 300 and 400 °C": {"ωB97M-V": [-39.8, -31.6, -25.8], "PBE0-D3(BJ)": [-38.0, -30.1, -24.5], "r²SCAN-D4": [-39.4, -31.3, -25.6], "ωB97M(2)": [-39.8, -31.6, -25.8], "CCSD(T)": [-40.2, -31.9, -26.1]}}}}, "simulated_growth": {"about": "Simulated every 25 °C. Growth is the metal's atoms a nm² in the last cycle, and counts from 0.15. It's unlimited, as in chemical vapour deposition, if it's over 30 or if a dose of the precursor by itself still deposits over a quarter as much after 200 to 1,900 s of it, on the shared steps, which lack any traps or routes that this cycle's add. That deposit may then still be changing, by tenfold or more. What one reactant deposits otherwise is named at about that share, and etching is a net loss of the metal. Such rates assume an endless supply of gas. Self-limited growth needn't be saturated, since the cycle may clear the residues that stop a reactant by itself. A window is where growth is self-limited, the metal's share of the deposit is within 9 at.% of the film's, the precursor doesn't go on depositing with its residues, and no foreign solid is named. One is named only if it's favoured at the end of every dose (in unlimited growth, of the precursor's), among the elements and the incomplete set of compounds, nearly all binary, that were calculated. The face also has to hold over one atom a nm² of each of its foreign elements, even if only in whole ligands, so a solid may be favoured within a window too. Of several, the one that gains most for each of its atoms is named, though another may be more stable. Where the cycles swing, and no solid passes that test in all of them, one that passes it in over half of them is named. Wherever growth passed those tests as self-limited, up to five cycles were also run with the precursor's dose 100 times as long, and likewise with that of any co-reactant with Al or Zn. The precursor's part of a deposit is its metal, and that co-reactant's is all the rest. Unless that part was then under 4.5 atoms a nm², or under 7.5 times the usual growth, whole runs followed with the dose 10 and 100 times as long, and one that swings gives its mean. A rise from one length to the next is steep if each usual dose's length adds over 0.15 atoms a nm², and over a quarter of the usual growth. Growth doesn't count as self-limited where that part passes 45 atoms a nm² (80 for the precursor on a metal, with a co-reactant of Si or B, or with one of Al or Zn where the precursor alone deposits under 0.15) with or after a steep rise, even if it then levels off. Where the hundredfold dose gave under 45, but over 13.5 and over 22.5 times the usual growth, a dose 1,000 times as long was run too, which counts only if its own rise is steep. All those runs start from the clean face, which a longer dose can poison sooner, so a rise can be missed. The amounts are given up to 400 °C, and not for the further runs. All four functionals put every checked deposition from a halide, a carbonyl or RuO4 too far uphill, by about half of its enthalpy's mean size, so a lack of growth, or etching, may be false even where they agree.", "doubt": "For this halide the functionals may err downhill. rev-vdW-DF2's enthalpy of 1/4 [CuI]4(g) → Cu(s) + 1/2 I2(g) at 25 °C is 0.16 eV, 62% under ωB97M-V's 0.42 (which uses the metal's measured sublimation), and optB88-vdW's is near it. So their growth, above all by the precursor alone, may be false or begin too cold. Any metal from the precursor by itself grows at this compound face's rates, though it would soon cover the face, so such growth may be false. In rev-vdW-DF2 CuI's dose is over 10,000 times its vapour pressure at 50 to 175 °C, so it would probably just condense there. The model doesn't let it, so any growth there may be false. Growth counts as self-limited at 300 to 325 °C in RPBE, though it's unlimited at a lower temperature. Only thresholds tell the two apart, so it may still rise in step with the dose. At 275 to 300 °C in RPBE the cycles don't settle, but swing, and their mean is given. Such swings need the model's uniform layer, and may not be real. In rev-vdW-DF2 at 150 to 175 °C a dose converts or removes nearly all of the main solid in the one layer within reach, so with a deeper reach it might go on. Near or below the simulated amounts of Cu*, I* and N*, DFT's layers rebuild the face or react, so their saturation is unsure, and a real face may go on reacting.", "rev-vdW-DF2": {"outcomes": {"50 °C": "no growth of CuAl2", "75 to 100 °C": "self-limited growth, off the film's composition", "125 °C": "self-limited growth, off the film's composition, with solid C favoured", "150 °C": "self-limited growth, off the film's composition, with solid C favoured; a dose converts or removes nearly all of the main solid within reach, so the amounts may depend on that assumed depth", "175 °C": "unlimited growth, off the film's composition, with solid C favoured; a dose converts or removes nearly all of the main solid within reach, so the amounts may depend on that assumed depth", "200 to 250 °C": "unlimited growth, off the film's composition, with solid C favoured", "275 to 550 °C": "unlimited growth, off the film's composition", "575 to 600 °C": "unlimited growth, off the film's composition, with solid C favoured", "625 to 650 °C": "unlimited growth, off the film's composition"}, "°C": [100, 150, 200, 250, 300, 350, 400], "Cu in a cycle": [6.4, 14, 15, 43, 550, 2300, 7600], "Al in a cycle": [0, 2.6, 6.9, 0, 0, 0, 0], "Cu from the precursor alone": [0.047, 1.1, 14, 100, 550, 2300, 7600], "atoms from Al(N(CH3)2)3 alone, in one dose after a long exposure of the clean face": [0.0065, 0.3, -0.0098, 0, 0, 0, 0], "atoms a nm² in a cycle with longer doses of [CuI]3": {"150 °C, where a longer dose's amounts are still changing": {"times as long": [1, 10, 100], "Cu": [14, 19, 81], "Al": [2.6, 3.0, 4.3]}}, "still_changing_in_the_last_cycle": "175 and 250 °C", "at_50_°C_where_the_cycles_give_no_growth": {"left_on_each_nm2": {"I*": 6.1, "Cu*": 4.8, "Al(N(CH3)2)3I*": 1.5, "CH3NCH2*": 0.077}, "most_limiting_step": "Al(N(CH3)2)2I* → Al(N(CH3)2)2I(g), in the dose and purge of Al(N(CH3)2)3. Its barrier on the bare face is 2.85 eV. Made ten times faster both ways, it raises the growth a few cycles later from 0.12 to 0.38, the most of 11 tried that pile up no residue. Over the last 20 of 200 more cycles the mean growth is 0.38 with that haste, and 0.12 without."}}, "r²SCAN+rVV10": {"outcomes": {"50 to 100 °C": "no growth of CuAl2", "125 to 175 °C": "self-limited growth, off the film's composition", "200 °C": "self-limited growth, off the film's composition, with solid C favoured", "225 to 250 °C": "self-limited growth, off the film's composition, with solid C favoured; a dose converts or removes nearly all of the main solid within reach, so the amounts may depend on that assumed depth", "275 °C": "growth, off the film's composition, with solid C favoured; a dose converts or removes nearly all of the main solid within reach, so the amounts may depend on that assumed depth; the deposit rises steeply with a longer dose of Al(N(CH3)2)3, to several layers", "300 °C": "unlimited growth, off the film's composition, with solid C favoured", "325 to 650 °C": "unlimited growth, off the film's composition"}, "°C": [100, 150, 200, 250, 300, 350, 400], "Cu in a cycle": [0.028, 2.8, 10, 12, 2.8, 24, 110], "Al in a cycle": [0, 0, 0.84, 4.0, 0, 0, 0], "Cu from the precursor alone": [0, 0, 0.066, 0.58, 4.1, 24, 110], "atoms from Al(N(CH3)2)3 alone, in one dose after a long exposure of the clean face": [0, 0.0071, 0.6, 0, 0, 0, 0], "atoms a nm² in a cycle with longer doses of Al(N(CH3)2)3": {"200 °C, where a longer dose's amounts are still changing": {"times as long": [1, 10, 100], "Cu": [10, 20, 26], "Al": [0.84, 10, 27]}, "225 °C, where a longer dose's amounts are still changing": {"times as long": [1, 10, 100], "Cu": [12, 18, 19], "Al": [3.5, 11, 13]}, "250 °C": {"times as long": [1, 10, 100], "Cu": [12, 16, 1.7], "Al": [4.0, 7.9, 0.31]}, "275 °C": {"times as long": [1, 10, 100], "Cu": [19, 45, 1.8], "Al": [13, 59, 0]}}, "still_changing_in_the_last_cycle": "225 to 250 and 300 °C", "earlier_cycles_that_did_grow_where_the_last_doesn't,_if_ten_or_more": {"100 °C": 16}, "at_100_°C_where_the_cycles_give_no_growth": {"left_on_each_nm2": {"I*": 6.1, "Al(N(CH3)2)3I*": 1.5, "Cu*": 1.1}, "most_limiting_step": "Al(N(CH3)2)2I* → Al(N(CH3)2)2I(g), in the dose and purge of Al(N(CH3)2)3. Its barrier on the bare face is 3.10 eV. Made ten times faster both ways, it raises the growth a few cycles later from 0.028 to 0.085, the most of 6 tried that pile up no residue. Over the last 20 of 200 more cycles the mean growth is 0.085 with that haste, and 0.028 without."}}, "optB88-vdW": {"outcomes": {"50 °C": "no growth of CuAl2", "75 to 100 °C": "self-limited growth, off the film's composition", "125 °C": "self-limited growth, off the film's composition, with solid C favoured", "150 to 250 °C": "unlimited growth, off the film's composition, with solid C favoured", "275 to 550 °C": "unlimited growth, off the film's composition", "575 °C": "unlimited growth, off the film's composition, with solid C favoured", "600 to 650 °C": "unlimited growth, off the film's composition"}, "°C": [100, 150, 200, 250, 300, 350, 400], "Cu in a cycle": [6.3, 4.3, 7.2, 26, 540, 2300, 7700], "Al in a cycle": [0, 0.25, 1.2, 0, 0, 0, 0], "Cu from the precursor alone": [0.048, 1.1, 14, 110, 560, 2300, 7700], "still_changing_in_the_last_cycle": "150 to 175 and 250 °C", "at_50_°C_where_the_cycles_give_no_growth": {"left_on_each_nm2": {"Cu*": 8.5, "I*": 6.1, "Al(N(CH3)2)3I*": 1.5, "H*": 0.3}, "most_limiting_step": "Al(N(CH3)2)3(g) → Al(N(CH3)2)3*, in the dose and purge of Al(N(CH3)2)3. Its barrier on the bare face is 0.00 eV. Made ten times faster both ways, it raises the growth a few cycles later from 0.054 to 0.15, the most of 8 tried that pile up no residue. Over the last 20 of 200 more cycles the mean growth is 0.15 with that haste, and 0.054 without."}}, "RPBE": {"outcomes": {"50 to 75 °C": "self-limited growth, off the film's composition", "100 to 125 °C": "self-limited growth, off the film's composition; a dose converts or removes nearly all of the main solid within reach, so the amounts may depend on that assumed depth", "150 °C": "self-limited growth, off the film's composition, with solid C favoured; a dose converts or removes nearly all of the main solid within reach, so the amounts may depend on that assumed depth", "175 to 200 °C": "no growth of CuAl2, with solid C favoured", "225 to 250 °C": "unlimited growth, off the film's composition, with solid C favoured", "275 °C": "unlimited growth, off the film's composition, with solid C favoured; a dose converts or removes nearly all of the main solid within reach, so the amounts may depend on that assumed depth", "300 to 325 °C": "self-limited growth, off the film's composition, with solid C favoured; a dose converts or removes nearly all of the main solid within reach, so the amounts may depend on that assumed depth", "350 °C": "unlimited growth, off the film's composition, with solid C favoured; a dose converts or removes nearly all of the main solid within reach, so the amounts may depend on that assumed depth", "375 to 400 °C": "unlimited growth, off the film's composition, with solid C favoured", "425 to 650 °C": "unlimited growth, off the film's composition"}, "°C": [100, 150, 200, 250, 300, 350, 400], "Cu in a cycle": [11, 14, 0.063, 0.38, 17, 14, 17], "Al in a cycle": [2.2, 6.2, 0, 0, 12, 3.3, 0], "Cu from the precursor alone": [0, 0.0066, 0.061, 0.38, 1.6, 5.8, 17], "atoms a nm² in a cycle with longer doses of [CuI]3": {"300 °C": {"times as long": [1, 10, 100], "Cu": [17, 30, 160], "Al": [12, 19, 0]}, "325 °C, where a longer dose's amounts are still changing": {"times as long": [1, 10, 100], "Cu": [21, 36, 320], "Al": [12, 3.0, 0]}}, "still_changing_in_the_last_cycle": "325 to 375 °C", "earlier_cycles_that_did_grow_where_the_last_doesn't,_if_ten_or_more": {"175 °C": 19}, "where_the_layer_swings_from_cycle_to_cycle_so_that_the_last_ones'_mean_is_given": "275 to 300 °C"}, "rev-vdW-DF2, if every adsorbate crowds every other": {"50 to 100 °C": "no growth of CuAl2", "125 to 175 °C": "unlimited growth, off the film's composition", "200 to 275 °C": "unlimited growth, off the film's composition, with solid C favoured", "300 to 350 °C": "unlimited growth, off the film's composition, with solid AlN favoured", "375 to 400 °C": "unlimited growth, off the film's composition", "425 to 450 °C": "unlimited growth, off the film's composition, with solid AlN favoured", "475 to 650 °C": "unlimited growth, off the film's composition"}, "rev-vdW-DF2, if a metal atom can join or leave the film with one halogen, as at a kink": {"50 °C": "no growth of CuAl2", "75 to 100 °C": "self-limited growth, off the film's composition", "125 °C": "self-limited growth, off the film's composition, with solid C favoured", "150 °C": "self-limited growth, off the film's composition, with solid C favoured; a dose converts or removes nearly all of the main solid within reach, so the amounts may depend on that assumed depth", "175 °C": "unlimited growth, off the film's composition, with solid C favoured; a dose converts or removes nearly all of the main solid within reach, so the amounts may depend on that assumed depth", "200 to 250 °C": "unlimited growth, off the film's composition, with solid C favoured", "275 to 550 °C": "unlimited growth, off the film's composition", "575 to 600 °C": "unlimited growth, off the film's composition, with solid C favoured", "625 to 650 °C": "unlimited growth, off the film's composition"}}, "one_simulated_cycle": {"about": "Cycle 100 of rev-vdW-DF2's simulation at 125 °C, on each nm². Only the largest amounts are given.", "doses": [{"dose": "[CuI]3", "gases_given_off_less_taken_up": {"CH3NCH2(g)": 4.3, "[CuI]3(g)": -2.7, "AlI3(g)": 0.2, "I2(g)": 0.12, "Al(N(CH3)2)2I(g)": 0.072, "[CuI]4(g)": -0.029, "[Al(N(CH3)2)3]2(g)": 0.019}, "left_after_its_purge": {"I*": 6.0, "Cu*": 5.5, "Al(N(CH3)2)2I*": 0.18, "Al(N(CH3)2)I2*": 0.1, "CH2*": 0.094}, "change_in_solids": {"Cu(s)": 9.1, "Cu3Al(s)": -0.22}}, {"dose": "Al(N(CH3)2)3", "gases_given_off_less_taken_up": {"Al(N(CH3)2)2I(g)": 6.6, "H2(g)": 3.8, "[Al(N(CH3)2)3]2(g)": -3.7, "CH3NCH2(g)": 3.7, "Al(N(CH3)2)I2(g)": 0.39, "HN(CH3)2(g)": 0.32, "AlH(N(CH3)2)2(g)": 0.014}, "left_after_its_purge": {"Cu*": 5.5, "CH3NCH2*": 4.3, "Al(N(CH3)2)3*": 1.2, "Al(N(CH3)2)2I*": 0.34, "Al(N(CH3)2)3I*": 0.12, "CH2*": 0.095}, "change_in_solids": {"Cu(s)": -1.0, "Cu3Al(s)": 0.28, "Cu9Al4(s)": 0.022}}, {"dose": "H2", "gases_given_off_less_taken_up": {"CH3NCH2(g)": 0.24, "H2(g)": 0.11}, "left_after_its_purge": {"Cu*": 5.5, "CH3NCH2*": 4.3, "Al(N(CH3)2)3*": 1.2, "Al(N(CH3)2)2I*": 0.35, "Al(N(CH3)2)3I*": 0.11, "CH2*": 0.095}, "change_in_solids": {"Cu(s)": -0.21, "Cu3Al(s)": 0.064}}]}, "simulated_window_up_to_400_°C": {"rev-vdW-DF2": "none", "r²SCAN+rVV10": "none", "optB88-vdW": "none", "RPBE": "none", "agreement": "No functional has one.", "rev-vdW-DF2, if every adsorbate crowds every other": "none", "rev-vdW-DF2, if the steps whose tops weren't found have no barrier": "none", "rev-vdW-DF2, if a metal atom can join or leave the film with one halogen, as at a kink": "none", "self-limited growth, without the window's other conditions": {"rev-vdW-DF2": "75 to 150 °C", "r²SCAN+rVV10": "125 to 250 °C", "optB88-vdW": "75 to 125 °C", "RPBE": "50 to 150 and 300 to 325 °C"}}}